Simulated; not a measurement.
{"stack_from_the_bottom_up": "NiAl(110) | 4 atomic planes of W2N(001) | NiAl(110)", "subject": "The electrical resistance and the adhesion of a thin crystalline layer between two conductors, as at the floor of a via in a chip's wiring.", "series": ["Conductors on both sides of 4 atomic planes of W2N(001) (what changes is the conductor, and with it the match of the lattices)", "Liners between two crystals of NiAl(110) (what changes is the liner, which is one sheet, a film of about 1 nm, or a few such films)"], "method": {"structure": "Plane-wave PAW r²SCAN in our DFT code, at 0 K, with a smooth cutoff centred on 510 eV and no spin–orbit coupling. The slab has 84 atoms and 35 Å², with vacuum beyond it and a dipole correction. Its crystals share one plane lattice, at which each bulk was relaxed along the normal. Each lead's outer planes keep that bulk's spacing, and the upper ones move as one block. The rest was relaxed with 24 k-points in the plane and 0.2 eV of Gaussian smearing, without spin.", "search": "The learned potentials PET-MAD-XS and PET-MAD proposed forms, in 360 relaxations and short anneals. Those varied each crystal's translation and twin, and the number of each lead's atoms at its face (by whole formula units), which come from or go to its bulk. 2 of 2 independent searches ended within 0.01 J/m² of PET-MAD's lowest. r²SCAN relaxed 4 forms, and the lowest that kept both leads' crystals whole is given, whose start PET-MAD had put 0.04 J/m² over its own. The faces, their terminations and orientation, and the repeat were chosen, and not searched. The interfaces were kept sharp, so mixing and reaction weren't tried.", "resistance": "Landauer transmission at zero bias between two semi-infinite perfect crystals, from plane-wave PAW DFT in our DFT code, in r²SCAN, PBEsol and LAK (the meta-GGA of Lebeda, Aschebrock and Kümmel), all on one structure. The junction's potential comes from a slab of 144 atoms, with about 15 Å or more of each crystal, k-points that span 38 Å or more, a Gaussian smearing of 0.1 eV and no search for lower electronic states. Each crystal's potential comes from a bulk run of its own. The plane waves fade out smoothly around 510 eV in r²SCAN, 480 eV in PBEsol and 570 eV in LAK. The conductance per area, G, is averaged over the electrons' energies at 300 K, with the atoms at rest, and is summed over 134 inequivalent k-points in r²SCAN, on a fixed mesh of 22×12. With G₁ and G₂ the perfect crystals' ballistic conductances, the specific resistance is 1/G − (1/G₁ + 1/G₂)/2, a formula that takes the arriving electrons' directions to be randomised. 1 fΩ m² is 10⁻¹⁵ Ω m².", "adhesion": "The work of adhesion parts two materials. A bare lead is left with a perfect, pure face, for which any atoms come from or go to its bulk, and a film stays on its other side. The stack has the same layers from both ends, so only its upper side was parted. Each half keeps the stack's plane lattice, and was shaken and relaxed by r²SCAN, with no search for reconstructions. The energies are single points with 48 k-points and 0.15 eV of smearing, extrapolated to none, each with a search for lower electronic states, which tries other magnetic orders in r²SCAN only. PBEsol and RPBE use r²SCAN's structures, scaled evenly to their own mean volume of the two leads."}, "checks_and_errors": {"resistance": "This method missed its lab check. On sharp joins of 27 pairs of elemental metals, the main method differed from the resistances measured in cold, mostly sputtered multilayers by a factor of 1.8 on average, with 16 too high, and several off by over threefold. A magnet counted by a quarter of the sum of its two spins' resistances. Without the 4 pairs that mix most in those samples the mean factor was 1.6. Where two pairs' measurements differ by over 75%, it ordered them rightly 83% of the time. Through a layer of h-BN it was many orders of magnitude under the one measurement, whose transferred sheet may not have been in clean contact. We found no usable measurement for a conducting liner, a residue or a compound's join. As a second code, SIESTA with TBtrans repeated 88 of our smaller junctions in PBEsol, on the same structures and by the same formula. Of those, 53 had a liner or residue, and 81 were drawn at random. It gave no result on 2 more. It hadn't finished 2 more. Our DFT code's whole resistance differed from SIESTA's by a median 1.9%, and by at most 17%.", "adhesion": "Works of adhesion missed our lab check, on 12 similar pairs, nearly all with Cu. Clean cells at 0 K differed from the measurements, most of which were made hot, by 99% of their size on average (10 too high).", "our_tests_of_these_stacks": "In 12 stacks, longer leads with refined k-points moved the resistance by under 4%, but by 9% through graphene. In eight, denser k-points moved the work by under 1%. Relaxing 4 Å more of each lead moved the work by up to 3%, and the resistance by up to 4% in six joins and by 5, 9 and 21% through three crystalline films. In 11 such stacks drawn at random, a search of twice the effort from another seed found a form over 0.01 J/m² lower once, by 0.08 J/m². The match matters more: Mo(001) | TiN(001) | Mo(001) had about three times the resistance and twice the adhesion with Mo[100] along TiN[110], atom for atom, as with their cube axes aligned, at 8:9 cells. ", "limits": "The film has no vacancies or grain boundaries, and its atoms are at rest, so it lacks a real film's own resistivity, and its resistance needn't rise with its thickness. A real liner is often amorphous, off its formula or oxidised. A small repeat has no widely spaced misfit dislocations, and fixes the crystals' orientation and strain."}, "layers_in_r²SCAN": {"lower NiAl": {"crystal": "CsCl type", "surface_cells": 3, "principal_strains_in_the_plane_percent": [2.0, -0.1], "strain_along_the_normal_percent": -0.3}, "W2N": {"crystal": "fcc metal with ordered N in half of its octahedral holes", "surface_cells": 2, "principal_strains_in_the_plane_percent": [0.1, -3.7], "height_from_its_lowest_atom_to_its_highest_A": 6.36, "mean_and_largest_distance_of_an_atom_from_its_crystal's_site_A": [0.11, 0.22], "least_angle_between_its_closest_rows_of_metal_atoms_and_those_of_the_crystal_below_deg": 11}, "upper NiAl": {"crystal": "CsCl type", "surface_cells": 3, "principal_strains_in_the_plane_percent": [2.0, -0.1], "strain_along_the_normal_percent": -0.3, "least_angle_between_its_closest_rows_of_metal_atoms_and_those_of_the_crystal_below_deg": 11}, "atoms_added_to_the_lower_and_the_upper_lead's_perfect_face": [0, 0]}, "resistance": {"by_method": {"r²SCAN": {"specific_resistance_fOhm_m2": 2.08, "conductance_per_fOhm_m2": 0.3263, "perfect_crystal's_ballistic_conductance_per_fOhm_m2": 1.02, "percent_of_channels_reflected": 68.0, "change_in_the_resistance_on_every_other_k_point_percent": -0.1}, "PBEsol": {"specific_resistance_fOhm_m2": 1.98, "conductance_per_fOhm_m2": 0.3375, "perfect_crystal's_ballistic_conductance_per_fOhm_m2": 1.02, "percent_of_channels_reflected": 67.0, "change_in_the_resistance_on_every_other_k_point_percent": 1.2}, "LAK": {"specific_resistance_fOhm_m2": 2.24, "conductance_per_fOhm_m2": 0.3106, "perfect_crystal's_ballistic_conductance_per_fOhm_m2": 1.02, "percent_of_channels_reflected": 69.6, "change_in_the_resistance_on_every_other_k_point_percent": -1.8}}, "range_across_methods_as_percent_of_their_mean": 12.1, "what_it_adds_to_a_via_of_10_by_10_nm_in_r²SCAN_ohm": 20.8}, "adhesion": {"W2N | upper NiAl": {"work_of_adhesion_J_m2": {"r²SCAN": 2.81, "PBEsol": 2.95, "RPBE": 2.25}, "work_functions_of_the_parted_faces_in_r²SCAN_eV": {"lower half": 3.91, "upper half": 4.84}}}, "other_low_forms": [{"r²SCAN_energy_over_the_given_form_J_m2": 0.012, "r²SCAN_specific_resistance_fOhm_m2": 2.82}], "with_copper_for_comparison": {"Cu(111) | 4 atomic planes of W2N(001) | Cu(111)": {"specific_resistance_fOhm_m2": {"r²SCAN": 2.09, "PBEsol": 2.03, "LAK": 2.14}, "work_of_adhesion_J_m2": {"r²SCAN": 2.72, "PBEsol": 2.92, "RPBE": 2.08}}}, "bonds_and_charges_in_r²SCAN": {"lower NiAl | W2N": {"spacing_of_the_two_first_layers_A": 2.34, "their_ranges_of_heights_A": [0.62, 0.24], "pairs_of_the_two_materials": {"Al-N": {"shortest_A": 2.24, "within_2.3_A": {"per_nm2": 2.8, "mean_A": 2.24}}, "Al-W": {"shortest_A": 2.65, "within_3.19_A": {"per_nm2": 16.9, "mean_A": 2.93}}, "Ni-N": {"shortest_A": 3.28}, "Ni-W": {"shortest_A": 2.44, "within_3.3_A": {"per_nm2": 19.7, "mean_A": 2.8}}}, "atoms_at_the_interface": {"lower NiAl": {"Al": {"atoms": 3, "mean_bader_charge_e": 1.76}, "Ni": {"atoms": 3, "mean_bader_charge_e": -1.49}}, "W2N": {"W": {"atoms": 4, "mean_bader_charge_e": 0.74}, "N": {"atoms": 2, "mean_bader_charge_e": -1.71}}}}, "W2N | upper NiAl": {"spacing_of_the_two_first_layers_A": 2.34, "their_ranges_of_heights_A": [0.25, 0.62], "pairs_of_the_two_materials": {"N-Al": {"shortest_A": 2.23, "within_2.3_A": {"per_nm2": 2.8, "mean_A": 2.23}}, "N-Ni": {"shortest_A": 3.29}, "W-Al": {"shortest_A": 2.65, "within_3.19_A": {"per_nm2": 16.9, "mean_A": 2.93}}, "W-Ni": {"shortest_A": 2.44, "within_3.3_A": {"per_nm2": 22.6, "mean_A": 2.86}}}, "atoms_at_the_interface": {"W2N": {"W": {"atoms": 4, "mean_bader_charge_e": 0.74}, "N": {"atoms": 2, "mean_bader_charge_e": -1.71}}, "upper NiAl": {"Ni": {"atoms": 3, "mean_bader_charge_e": -1.49}, "Al": {"atoms": 3, "mean_bader_charge_e": 1.76}}}}, "the leads' deeper relaxed planes": {"lower NiAl": {"Al": {"atoms": 6, "mean_bader_charge_e": 1.87}, "Ni": {"atoms": 6, "mean_bader_charge_e": -1.91}}, "upper NiAl": {"Ni": {"atoms": 6, "mean_bader_charge_e": -1.91}, "Al": {"atoms": 6, "mean_bader_charge_e": 1.87}}}, "net_bader_charge_e_per_nm2": {"lower NiAl": 1.4, "W2N": -2.8, "upper NiAl": 1.4}}, "structure": {"about": "The relaxed slab. Its first 12 atoms and its next 12 are perfect crystal, which the lower and the upper lead continue.", "cell_A": [[4.1294, 0.0, 0.0], [0.0, 8.5864, 0.0], [0.0, 0.0, 40.0]], "atoms_A": [["Al", 2.065, 7.155, 8.519], ["Al", 2.065, 4.293, 8.519], ["Al", 2.065, 1.431, 8.519], ["Ni", 0.0, 0.0, 8.519], ["Ni", 0.0, 5.724, 8.519], ["Ni", 0.0, 2.862, 8.519], ["Al", 0.0, 7.155, 6.5], ["Al", 0.0, 4.293, 6.5], ["Al", 0.0, 1.431, 6.5], ["Ni", 2.065, 0.0, 6.5], ["Ni", 2.065, 5.724, 6.5], ["Ni", 2.065, 2.862, 6.5], ["Ni", 0.01, 2.857, 31.416], ["Ni", 0.01, 5.719, 31.416], ["Ni", 0.01, -0.005, 31.416], ["Al", 2.075, 4.288, 31.416], ["Al", 2.075, 7.15, 31.416], ["Al", 2.075, 1.426, 31.416], ["Ni", 2.075, 2.857, 33.435], ["Ni", 2.075, 5.719, 33.435], ["Ni", 2.075, -0.005, 33.435], ["Al", 0.01, 4.288, 33.435], ["Al", 0.01, 7.15, 33.435], ["Al", 0.01, 1.426, 33.435], ["Al", 0.0, 7.157, 14.708], ["Al", 0.001, 4.266, 14.525], ["Al", -0.003, 1.46, 14.39], ["Ni", 2.059, 0.068, 14.636], ["Ni", 2.068, 5.576, 15.012], ["Ni", 2.065, 2.866, 14.411], ["Al", 2.064, 7.126, 12.679], ["Al", 2.066, 4.362, 12.559], ["Al", 2.064, 1.385, 12.498], ["Ni", 0.0, 8.481, 12.564], ["Ni", -0.001, 5.757, 12.529], ["Ni", 0.003, 2.921, 12.495], ["Al", 0.0, 7.154, 10.524], ["Al", 0.0, 4.31, 10.515], ["Al", 0.0, 1.416, 10.537], ["Ni", 2.066, 8.552, 10.534], ["Ni", 2.065, 5.75, 10.537], ["Ni", 2.064, 2.872, 10.544], ["W", 2.073, 7.48, 16.931], ["W", 2.075, 3.408, 16.794], ["N", 0.007, 7.491, 16.918], ["N", 0.011, 3.179, 17.037], ["W", 0.012, 5.346, 17.023], ["W", 0.015, 1.07, 17.008], ["W", 2.076, 5.376, 18.807], ["W", 2.076, 1.091, 18.681], ["N", 2.076, 3.196, 18.964], ["N", 2.077, 7.537, 19.094], ["W", 0.011, 3.234, 19.103], ["W", 0.012, 7.48, 19.005], ["W", 0.012, 5.368, 20.831], ["W", 0.011, 1.12, 20.932], ["N", 2.076, 5.404, 20.977], ["N", 2.076, 1.065, 20.841], ["W", 2.077, 3.225, 21.132], ["W", 2.077, 7.509, 21.255], ["W", 0.011, 3.256, 22.913], ["W", 0.009, 7.531, 22.929], ["N", 0.015, 1.112, 23.018], ["N", 0.012, 5.422, 22.895], ["W", 2.079, 1.118, 23.005], ["W", 2.077, 5.194, 23.15], ["Ni", 2.081, 3.014, 24.928], ["Ni", 2.083, 5.717, 25.53], ["Ni", 2.088, 8.506, 25.289], ["Al", 0.018, 4.318, 25.415], ["Al", 0.02, 7.12, 25.544], ["Al", 0.018, 1.425, 25.224], ["Ni", 0.017, 2.822, 27.404], ["Ni", 0.014, 5.663, 27.443], ["Ni", 0.016, 0.101, 27.37], ["Al", 2.08, 4.219, 27.378], ["Al", 2.082, 7.199, 27.437], ["Al", 2.081, 1.454, 27.251], ["Ni", 2.078, 2.83, 29.398], ["Ni", 2.08, 5.709, 29.391], ["Ni", 2.077, 0.031, 29.401], ["Al", 0.014, 4.271, 29.42], ["Al", 0.014, 7.167, 29.399], ["Al", 0.013, 1.427, 29.41]]}, "run_times": ["r²SCAN relaxation of a bulk crystal, in our DFT code (2 atoms): 10 s on 8 vCPUs (AMD EPYC).", "r²SCAN relaxation of a bulk crystal, in our DFT code (6 atoms): 13 s on 16 vCPUs (AMD EPYC).", "r²SCAN relaxation of the bulk crystals on their common plane lattice, in our DFT code (6 atoms): 58 s on 16 vCPUs (AMD EPYC).", "search for the stack's forms with the learned potentials PET-MAD-XS and PET-MAD, 2 runs (84 atoms): 243 to 314 s each on 16 vCPUs (AMD EPYC, Intel Xeon).", "r²SCAN relaxation of the stack, in our DFT code, 4 runs (84 atoms): 21 to 38 s each on one H200.", "r²SCAN single point, in our DFT code, 3 runs (54 to 84 atoms): 31 to 42 s each on one H200.", "r²SCAN relaxation of one of the parted halves, in our DFT code (54 atoms): 14 s on one H200.", "PBEsol relaxation of a bulk crystal, in our DFT code (2 atoms): 7 s on 16 vCPUs (AMD EPYC).", "PBEsol single point, in our DFT code, 2 runs (54 to 84 atoms): 20 to 23 s each on one H200.", "RPBE relaxation of a bulk crystal, in our DFT code (2 atoms): 10 s on 16 vCPUs (AMD EPYC).", "RPBE single point, in our DFT code, 2 runs (54 to 84 atoms): 23 to 26 s each on one H200.", "r²SCAN relaxation of one of the parted halves, in our DFT code (30 atoms): 30 s on 16 vCPUs (AMD EPYC).", "r²SCAN single point, in our DFT code (30 atoms): 202 s on 16 vCPUs (AMD EPYC).", "PBEsol single point, in our DFT code (30 atoms): 102 s on 16 vCPUs (AMD EPYC).", "RPBE single point, in our DFT code (30 atoms): 99 s on 16 vCPUs (AMD EPYC).", "r²SCAN transmission in our DFT code, 2 runs (144 atoms): 50 to 51 s each on one H200.", "PBEsol transmission in our DFT code (144 atoms): 40 s on one H200.", "LAK transmission in our DFT code (144 atoms): 56 s on one H200."]}